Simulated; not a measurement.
{"formula": "Sr(OH)2·H2O", "space_group": "Pmc2_1", "property": "piezoelectric response", "method": {"name": "r²SCAN+rVV10, from the Berry phases and stresses of strained cells, the Born charges and the vibrations at Γ, at 0 K, with the response to a field in r²SCAN", "program": "dft", "known_error": "In our tests of r²SCAN on three crystals like wurtzite, d₃₃ was 2 to 20% from the measured one, and a soft crystal's coefficients, or those whose electrons' and atoms' parts largely cancel, can be much further off."}, "notes": ["The H nuclei's zero-point motion is left out, and can change the response greatly where a hydrogen bond is short or a group of atoms turns easily.", "The coefficients are the independent ones of one domain, in Voigt's notation, with x along a and y in the plane of a and b. e is for a held strain, and d for a free crystal. Both change sign in the inverted crystal.", "The remaining notes are on the crystal's structure and ground state.", "The gap in r²SCAN+rVV10 is typically 20 to 30% too narrow, by our tests."], "caution": "The crystal's structure or ground state is in some doubt; see the notes after the results.", "values": {"largest_longitudinal_e_C_per_m2": 0.2, "largest_longitudinal_d_pC_per_N": 6.8, "largest_shear_d_pC_per_N": 16.0, "size_of_hydrostatic_d_pC_per_N": 1.0, "largest_longitudinal_g_mV_m_per_N": 110, "largest_thickness_coupling_k2_percent": 0.9, "largest_shear_thickness_coupling_k2_percent": 6.2, "largest_clamped_film_e31f_C_per_m2": 0.35, "largest_harvesting_figure_GPa": 2.1, "e_C_per_m2": {"e15": -0.07, "e24": -0.25, "e31": 0.03, "e32": -0.1, "e33": 0.18}, "d_pC_per_N": {"d15": -2.7, "d24": -16.0, "d31": -0.2, "d32": -3.7, "d33": 4.9}, "elastic_constants_GPa": {"C11": 124, "C12": 39.0, "C13": 40.7, "C22": 74.3, "C23": 37.2, "C33": 67.0, "C44": 15.4, "C55": 27.1, "C66": 30.0}}, "structure": {"cell": {"a": 3.646, "b": 6.117, "c": 6.578}, "sites": [["Sr", "2a", 0, 0.1317, 0], ["O", "2a", 0, 0.2837, 0.3767], ["O", "2b", 0.5, 0.0632, 0.7162], ["O", "2b", 0.5, 0.4426, 0.011], ["H", "2b", 0.5, 0.2029, 0.648], ["H", "2b", 0.5, 0.4696, 0.1556], ["H", "4c", 0.2091, 0.3766, 0.4245]], "relaxed_in": "r²SCAN+rVV10", "starting_structure": "a calculated one from the Materials Project"}, "ground_state": {"method": "r²SCAN+rVV10", "program": "dft", "energy_above_hull_meV_per_atom": 0, "magnetic_order": "none"}, "notes_on_the_results": {"notes": ["The longitudinal e is largest in size along (x, y, z) = (0.00, 0.86, 0.50), at −0.20 C/m². Of that, −0.06 comes from the electrons with the atoms held, and −0.14 from the atoms' shifts, to which the vibration at 135 cm⁻¹ (80% O and 17% Sr, by kinetic energy) gives −0.20.", "A plate's most nearly longitudinal thickness vibration has a coupling k² of up to 0.9%, with the plate's normal along (x, y, z) = (0.00, 0.85, 0.52). Along it, the static permittivity with the cell held is 6.6, and the stiffness against stretching is 71 GPa. A shear thickness vibration's k² is up to 6.2%, with the normal along b. Its motion is along (x, y, z) = (0.00, 0.00, 1.00), with an e of 0.25 C/m² in size and a stiffness at zero field of 15.4 GPa. The static permittivity along that normal is 6.7.", "In a film that its substrate holds in the plane, the transverse coefficient e₃₁,f, which is the charge on its faces for a stretch in the plane, is up to 0.35 C/m² in size, with the film's normal along (x, y, z) = (0.00, 0.85, 0.53). With that normal, e₃₁,f is +0.35 C/m² for a stretch along (x, y, z) = (0.00, −0.53, 0.85), against +0.13 for one across that. Of the +0.35, +0.01 comes from the electrons with the atoms held, and +0.34 from the atoms' shifts, to which the vibration at 135 cm⁻¹ (80% O and 17% Sr, by kinetic energy) gives +0.30. The harvesting figure e₃₁,f²/ε is up to 2.1 GPa, with the normal along (x, y, z) = (0.00, 0.84, 0.54), where the film's relative permittivity is 6.7.", "In size, the largest longitudinal d is 6.8 pC/N, along (x, y, z) = (0.00, 0.86, 0.52). The largest voltage coefficient g of a plate with electrodes on its faces, which is d over the free crystal's permittivity, both along its normal, is 110 mV m/N, along (x, y, z) = (0.00, 0.85, 0.53). The largest shear coefficient of any cut is 16.0 pC/N in size, with the field along b, and the shear in a plane that contains the field. The hydrostatic coefficient, which is the polarisation that an equal pressure on all sides gives, is 1.0 pC/N in size. For a field along the polar axis, in whichever sense gives the larger result, the least of the three principal strain coefficients is −3.7 pC/N.", "The remaining notes are on the crystal's structure and ground state.", "Learned potentials relaxed some other structures of this formula and put them higher, and DFT didn't calculate them, so one may still be lower."]}, "run_times": {"this_property": ["r²SCAN+rVV10 finite-difference Γ-point phonons with their ground state (16 atoms, 60 k-points): 45 s on 16 vCPUs (AMD EPYC).", "r²SCAN DFPT permittivity and Born charges with their ground state (16 atoms, 60 k-points, further k-points of its own for the field's response): 9 s on 16 vCPUs (AMD EPYC).", "r²SCAN+rVV10 single point with Berry-phase polarisation, 7 runs (16 atoms, 112 k-points): 12 to 16 s each on 4 vCPUs (AMD EPYC), summing to 1.7 min.", "Together these used 21 vCPU-minutes."]}}